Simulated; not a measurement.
{"subject": "Diffusion of Nb in place of Si, with one Si vacancy, along the (011) twin boundary of NiSi (MnP type)", "series": ["Vacancies, alone or with a guest, diffusing along the (011) twin boundary of NiSi (MnP type), in which the moving element changes", "Diffusion of Nb in place of Si, with one Si vacancy, along grain boundaries of NiSi (MnP type), in which the boundary changes"], "method": "Plane-wave PAW r²SCAN, at a cutoff of 480 eV, with no spin–orbit coupling, zero-point energy, tunnelling or entropy. The periodic cell has 160 sites and one defect, 8.3 Å from its images. Its size is fixed, as are the atoms at its second boundary, 14.4 Å away. The perfect crystal's cell has 96 sites, and meshes that are about as dense. A learned potential proposed the defect's forms and the hops between them, some of several atoms at once, within about 4.5 Å of the boundary. An optimiser of ours then relaxed on r²SCAN's forces the forms that might be lowest, and the forms and saddles of the lowest routes, aiming at 0.03 eV/Å, on 6 k-points and with a Gaussian smearing of 0.25 eV. Those runs had no spin. It passed by those of the host's hops that the potential, corrected by the case's DFT results, put about 0.3 eV or more under their route's top. For some lesser hop it found only a path that stays under the route's top, and no saddle. Hops in which atoms pass from site to site in a ring round the cell, or that take an antisite about half its width from the rest of the defect, were left out. Each relaxed hop was traced from end to end, in steps that move no atom by more than about 1 Å, so a short one may have no points but its ends and its top. No frequencies were calculated. Each energy is a single point on 31 k-points, with a search for lower electronic states, extrapolated from a smearing of 0.15 eV. There the program solves a few k-points and interpolates to the rest, and the search's trials take a coarser mesh. The other methods are such single points on r²SCAN's deciding structures, on 31 k-points, scaled to their own volume of NiSi: PBEsol (360 eV, lengths × 0.9978) and RPBE (360 eV, lengths × 1.0162). Lengths, charges and moments are r²SCAN's. A route is a chain of hops that carries Nb on without end, at least partly along the named direction, and its migration barrier is its highest point over that defect's lowest form. A guest and its vacancy or extra atom travel together, within about half the cell's width, so routes on which they part are left out. Of the host's atoms only Si was sent from site to site, so forms and routes with antisites weren't sought, though any that turned up count. They could raise or lower the barrier. Each migration barrier counts from the lowest state in its own cell, so where the boundary binds the mover it can have a higher one than the crystal and still carry more.", "known_errors": "In random cases without a gap, a second search, twice as hard and on another potential, changed the easiest direction's value by 0.03 eV on average (2% of the mean value), and by over 0.1 eV in 4 of 32, and the other direction's by 0.02 eV on average (1% of the mean value), and by over 0.1 eV in 3 of 32. In tests, mostly of metals' grain boundaries, a new search in a cell of about twice the area changed the easiest direction's value by 0.15 eV on average (8% of the mean value), and by over 0.1 eV in 7 of 12, and the other direction's by 0.13 eV on average (6% of the mean value), and by over 0.1 eV in 3 of 11. One ordered boundary or interface at 0 K isn't a real one, which is more disordered and has many routes. ", "lab_check": "Too few measurements could be compared to pass or fail our migration barriers in conducting compounds. The mean error of r²SCAN was 1.56 eV for 3 loosely measured activation energies of guests in films of TiN (205% of their size, with all of ours too high). Such measurements disagree widely, and a film may have open gaps between its grains.", "clean_boundary": {"method": "r²SCAN", "crystal": "MnP type", "disorientation_deg": 62.13, "energy_J_m2": 0.279, "excess_volume_A": 0.04, "work_of_separation_J_m2": 3.16, "roomiest_hole_radius_A": 1.95, "roomiest_hole_radius_in_the_bulk_A": 1.93, "repeat_in_coincidence_cells": 1, "found_by": "A search of 854 trials on interatomic potentials, ranked by the learned PET-MAD, varied the grains' slide, the boundary's number of atoms and its repeat, at the crystal's composition. r²SCAN relaxed the lowest candidates, and this is the lowest of those that ended soundly, or the simplest that ties with it."}, "in_the_perfect_crystal": [{"defect": "Nb in place of Si, with one Si vacancy", "searched": {"PET-MAD": {"starts": 53, "forms": 32, "paths": 228}, "r²SCAN": {"forms": 8, "paths": 5, "further_tops_looked_at": 7}}, "forms": [{"form": "A", "Nb": {"neighbours_A": {"Ni": [2.53, 2.65, 2.7, 2.86, 2.96, 3.13, 3.14], "Si": [2.6, 2.71, 2.76, 2.89, 2.94]}, "next_atom_beyond_those_A": 3.29, "Voronoi_volume_A3": 16.5, "from_the_nearest_Si_site_A": 1.35, "Bader_charge_e": 1.25}, "emptiest_Si_site_before_it_was_emptied": {"neighbours_A": {"Ni": [2.26, 2.31, 2.31, 2.36, 2.39, 2.39], "Si": [2.65, 2.65]}, "next_atom_beyond_those_A": 3.16, "Voronoi_volume_A3": 12.3}, "nearest_atom_to_that_site_now_A": 1.54, "Nb_to_that_A": 1.54, "host_atoms_well_off_their_sites": 2, "over_the_lowest_form_eV": {"r²SCAN": 0.0}}, {"form": "B", "Nb": {"neighbours_A": {"Ni": [2.45, 2.49, 2.51, 2.67, 2.68, 2.77, 2.97], "Si": [2.59, 2.76, 2.79, 2.89, 2.89, 3.06]}, "next_atom_beyond_those_A": 3.23, "Voronoi_volume_A3": 14.0, "from_the_nearest_Si_site_A": 0.61, "Bader_charge_e": 1.27}, "emptiest_Si_site_before_it_was_emptied": {"neighbours_A": {"Ni": [2.26, 2.31, 2.31, 2.36, 2.39, 2.39], "Si": [2.65, 2.65]}, "next_atom_beyond_those_A": 3.16, "Voronoi_volume_A3": 12.3}, "nearest_atom_to_that_site_now_A": 1.59, "Nb_to_that_A": 4.04, "over_the_lowest_form_eV": {"r²SCAN": 0.02}}, {"form": "C", "Nb": {"neighbours_A": {"Ni": [2.32, 2.37, 2.47, 2.63, 2.64], "Si": [2.63, 2.78]}, "next_atom_beyond_those_A": 2.96, "Voronoi_volume_A3": 15.3, "from_the_nearest_Si_site_A": 0.65, "Bader_charge_e": 1.29}, "emptiest_Si_site_before_it_was_emptied": {"neighbours_A": {"Ni": [2.26, 2.31, 2.31, 2.36, 2.39, 2.39], "Si": [2.65, 2.65]}, "next_atom_beyond_those_A": 3.16, "Voronoi_volume_A3": 12.3}, "nearest_atom_to_that_site_now_A": 2.04, "Nb_to_that_A": 2.04, "over_the_lowest_form_eV": {"r²SCAN": 0.07}}, {"form": "D", "Nb": {"neighbours_A": {"Si": [2.51, 2.7, 2.79, 2.89], "Ni": [2.51, 2.56, 2.59, 2.79, 2.95, 3.03, 3.1]}, "next_atom_beyond_those_A": 3.17, "Voronoi_volume_A3": 15.6, "from_the_nearest_Si_site_A": 0.97, "Bader_charge_e": 1.24}, "emptiest_Si_site_before_it_was_emptied": {"neighbours_A": {"Ni": [2.26, 2.31, 2.31, 2.36, 2.39, 2.39], "Si": [2.65, 2.65]}, "next_atom_beyond_those_A": 3.16, "Voronoi_volume_A3": 12.3}, "nearest_atom_to_that_site_now_A": 1.65, "Nb_to_that_A": 2.35, "host_atoms_well_off_their_sites": 1, "over_the_lowest_form_eV": {"r²SCAN": 0.11}}, {"form": "E", "Nb": {"neighbours_A": {"Si": [2.5, 2.69, 2.83, 2.86, 2.87], "Ni": [2.53, 2.53, 2.71, 2.78, 2.95, 2.97, 3.01]}, "next_atom_beyond_those_A": 3.17, "Voronoi_volume_A3": 15.2, "from_the_nearest_Si_site_A": 0.9, "Bader_charge_e": 1.24}, "emptiest_Si_site_before_it_was_emptied": {"neighbours_A": {"Ni": [2.26, 2.31, 2.31, 2.36, 2.39, 2.39], "Si": [2.65, 2.65]}, "next_atom_beyond_those_A": 3.16, "Voronoi_volume_A3": 12.3}, "nearest_atom_to_that_site_now_A": 2.16, "Nb_to_that_A": 4.93, "host_atoms_well_off_their_sites": 1, "over_the_lowest_form_eV": {"r²SCAN": 0.61}}], "main_hops": [{"hop": 1, "between_forms": ["A", "C"], "atoms_that_move_A": [["Ni", 1.61], ["Nb", 1.09], ["Si", 0.91]], "Nb_at_the_top": {"neighbours_A": {"Ni": [2.45, 2.52, 2.55, 2.71, 2.82, 3.05], "Si": [2.64, 2.79, 2.82, 3.06]}, "next_atom_beyond_those_A": 3.22, "Voronoi_volume_A3": 16.0, "Bader_charge_e": 1.28}, "top_over_its_two_ends_eV": {"r²SCAN": [0.4, 0.32]}, "top_over_the_lowest_form_eV": {"r²SCAN": 0.4}}, {"hop": 2, "between_forms": ["D", "E"], "atoms_that_move_A": [["Si", 2.08]], "Si_at_the_top": {"neighbours_A": {"Ni": [2.14, 2.14]}, "next_atom_beyond_those_A": 2.48, "Voronoi_volume_A3": 14.1, "Bader_charge_e": 0.66}, "top_over_its_two_ends_eV": {"r²SCAN": [1.02, 0.53]}, "top_over_the_lowest_form_eV": {"r²SCAN": 1.13}}], "lowest_route_in_any_direction": {"hops_in_a_repeat": 24, "repeat_A": 3.35, "highest_hop": 2, "migration_barrier_eV": {"r²SCAN": 1.13, "PBEsol": 1.09, "RPBE": 1.04}}}], "at_the_boundary": [{"defect": "Nb in place of Si, with one Si vacancy", "searched": {"PET-MAD": {"starts": 89, "forms": 168, "paths": 801}, "r²SCAN": {"forms": 32, "paths": 30, "further_tops_looked_at": 33}}, "forms": [{"form": "A", "Nb": {"height_A": 1.18, "neighbours_A": {"Si": [2.54, 2.7, 2.72, 2.73, 3.01, 3.07], "Ni": [2.55, 2.56, 2.67, 2.79, 2.86, 2.87, 2.96]}, "next_atom_beyond_those_A": 3.23, "Voronoi_volume_A3": 14.7, "from_the_nearest_Si_site_A": 0.93, "Bader_charge_e": 1.21}, "emptiest_Si_site_before_it_was_emptied": {"height_A": 1.96, "neighbours_A": {"Ni": [2.22, 2.24, 2.3, 2.34, 2.38, 2.52], "Si": [2.61, 2.69]}, "next_atom_beyond_those_A": 3.15, "Voronoi_volume_A3": 12.2}, "nearest_atom_to_that_site_now_A": 1.25, "Nb_to_that_A": 3.51, "host_atoms_well_off_their_sites": 1, "over_the_lowest_form_eV": {"r²SCAN": 0.0}}, {"form": "B", "Nb": {"height_A": 0.63, "neighbours_A": {"Ni": [2.3, 2.42, 2.48, 2.63, 2.75, 2.93], "Si": [2.62, 2.77]}, "next_atom_beyond_those_A": 2.99, "Voronoi_volume_A3": 15.2, "from_the_nearest_Si_site_A": 0.73, "Bader_charge_e": 1.26}, "emptiest_Si_site_before_it_was_emptied": {"height_A": 0.95, "neighbours_A": {"Ni": [2.31, 2.32, 2.33, 2.34, 2.36, 2.38], "Si": [2.59, 2.61]}, "next_atom_beyond_those_A": 3.15, "Voronoi_volume_A3": 12.4}, "nearest_atom_to_that_site_now_A": 1.93, "Nb_to_that_A": 1.93, "over_the_lowest_form_eV": {"r²SCAN": 0.62}}, {"form": "C", "Nb": {"height_A": 2.12, "neighbours_A": {"Ni": [2.39, 2.42, 2.47, 2.64, 2.64], "Si": [2.59, 2.67, 2.82, 2.83, 2.89]}, "next_atom_beyond_those_A": 3.03, "Voronoi_volume_A3": 14.0, "from_the_nearest_Si_site_A": 0.77, "Bader_charge_e": 1.25}, "emptiest_Si_site_before_it_was_emptied": {"height_A": 3.84, "neighbours_A": {"Ni": [2.26, 2.29, 2.31, 2.36, 2.38, 2.38], "Si": [2.65, 2.69]}, "next_atom_beyond_those_A": 3.14, "Voronoi_volume_A3": 12.4}, "nearest_atom_to_that_site_now_A": 1.44, "Nb_to_that_A": 3.89, "host_atoms_well_off_their_sites": 1, "over_the_lowest_form_eV": {"r²SCAN": 0.71}}, {"form": "D", "Nb": {"height_A": 2.03, "neighbours_A": {"Ni": [2.37, 2.42, 2.5, 2.58, 2.73, 2.81], "Si": [2.69, 2.75, 2.79, 2.92, 2.97, 2.99]}, "next_atom_beyond_those_A": 3.18, "Voronoi_volume_A3": 14.0, "from_the_nearest_Si_site_A": 0.68, "Bader_charge_e": 1.26}, "emptiest_Si_site_before_it_was_emptied": {"height_A": 3.84, "neighbours_A": {"Ni": [2.26, 2.29, 2.31, 2.36, 2.38, 2.38], "Si": [2.65, 2.69]}, "next_atom_beyond_those_A": 3.14, "Voronoi_volume_A3": 12.4}, "nearest_atom_to_that_site_now_A": 1.57, "Nb_to_that_A": 3.69, "over_the_lowest_form_eV": {"r²SCAN": 0.94}}, {"form": "E", "Nb": {"height_A": 1.11, "neighbours_A": {"Ni": [2.36, 2.37, 2.46, 2.6, 2.68, 2.85], "Si": [2.51, 2.73, 2.89, 2.91]}, "next_atom_beyond_those_A": 3.08, "Voronoi_volume_A3": 14.0, "from_the_nearest_Si_site_A": 0.99, "Bader_charge_e": 1.26}, "emptiest_Si_site_before_it_was_emptied": {"height_A": 0.95, "neighbours_A": {"Ni": [2.31, 2.32, 2.33, 2.34, 2.36, 2.38], "Si": [2.59, 2.61]}, "next_atom_beyond_those_A": 3.15, "Voronoi_volume_A3": 12.4}, "nearest_atom_to_that_site_now_A": 1.89, "Nb_to_that_A": 3.25, "host_atoms_well_off_their_sites": 1, "over_the_lowest_form_eV": {"r²SCAN": 1.47}}], "main_hops": [{"hop": 1, "between_forms": ["one that isn't listed", "E"], "atoms_that_move_A": [["Si", 2.0], ["Nb", 1.32]], "Nb_at_the_top": {"height_A": 1.23, "neighbours_A": {"Ni": [2.36, 2.41, 2.51, 2.52, 2.6, 2.84], "Si": [2.53, 2.75, 2.79, 2.94]}, "next_atom_beyond_those_A": 3.12, "Voronoi_volume_A3": 14.0, "Bader_charge_e": 1.23}, "top_over_the_lowest_form_eV": {"r²SCAN": 1.71}}, {"hop": 2, "between_forms": ["one that isn't listed", "one that isn't listed"], "atoms_that_move_A": [["Si", 2.4]], "Si_at_the_top": {"height_A": 1.39, "neighbours_A": {"Ni": [2.18, 2.21, 2.31, 2.45, 2.67], "Si": [2.44]}, "next_atom_beyond_those_A": 2.78, "Voronoi_volume_A3": 13.5, "Bader_charge_e": 0.45}, "top_over_the_lowest_form_eV": {"r²SCAN": 1.74}}, {"hop": 3, "between_forms": ["B", "E"], "atoms_that_move_A": [["Si", 1.7], ["Nb", 1.61], ["Ni", 1.02], ["Ni", 0.89]], "Nb_at_the_top": {"height_A": 1.13, "neighbours_A": {"Ni": [2.37, 2.4, 2.48, 2.57, 2.68, 2.74], "Si": [2.53, 2.76, 2.85, 2.91]}, "next_atom_beyond_those_A": 3.05, "Voronoi_volume_A3": 13.9, "Bader_charge_e": 1.25}, "top_over_its_two_ends_eV": {"r²SCAN": [1.14, 0.3]}, "top_over_the_lowest_form_eV": {"r²SCAN": 1.76}}, {"hop": 4, "between_forms": ["C", "D"], "atoms_that_move_A": [["Si", 3.06]], "Si_at_the_top": {"height_A": 4.41, "neighbours_A": {"Ni": [2.16, 2.26, 2.32, 2.38, 2.38, 2.55, 2.71], "Si": [2.31, 2.45]}, "next_atom_beyond_those_A": 3.22, "Voronoi_volume_A3": 11.3, "Bader_charge_e": 0.39}, "top_over_its_two_ends_eV": {"r²SCAN": [1.1, 0.87]}, "top_over_the_lowest_form_eV": {"r²SCAN": 1.81}}], "lowest_route_along_[100]": {"highest_hop": 4, "migration_barrier_eV": {"r²SCAN": 1.81, "PBEsol": 1.95, "RPBE": 1.65}}, "lowest_route_along_[01-1]": {"highest_hop": 4, "migration_barrier_eV": {"r²SCAN": 1.81, "PBEsol": 1.95, "RPBE": 1.65}}}], "result": {"in the perfect crystal": {"migration_barrier_eV": {"r²SCAN": 1.13, "PBEsol": 1.09, "RPBE": 1.04}}, "along [100]": {"migration_barrier_eV": {"r²SCAN": 1.81, "PBEsol": 1.95, "RPBE": 1.65}}, "along [01-1]": {"migration_barrier_eV": {"r²SCAN": 1.81, "PBEsol": 1.95, "RPBE": 1.65}}, "segregation_energy_eV_negative_if_bound": {"r²SCAN": -0.63, "PBEsol": -0.73, "RPBE": -0.58}, "easiest_top_over_the_lowest_state_in_the_perfect_crystal_eV": {"r²SCAN": 1.18, "PBEsol": 1.22, "RPBE": 1.07}, "easiest_direction_less_the_perfect_crystal_eV": {"r²SCAN": 0.68, "PBEsol": 0.85, "RPBE": 0.61}, "agreement": "The methods agree on the sign. In r²SCAN, PBEsol and RPBE the migration barrier is higher along the boundary. They span 0.24 eV, or 28% of the largest.", "with_the_segregation_energy_counted": {"about": "That difference plus the segregation energy is the change in the activation energy of the flux that this defect carries, while it's dilute and in equilibrium with the perfect crystal. A strongly bound one soon fills its sites, and then gains less. Another defect may carry more.", "easiest_direction_less_the_perfect_crystal_eV": {"r²SCAN": 0.05, "PBEsol": 0.12, "RPBE": 0.03}, "agreement": "In PBEsol that flux has a higher activation energy along the boundary. In r²SCAN and RPBE the difference is within 0.05 eV of zero. They span 0.09 eV, or 75% of the largest."}, "log10_rates": {"about": "The common logarithm of (kT/h) exp(−E/kT), per second, with that migration barrier as E. The prefactor is assumed, and entropies and correlation are left out, so it may be off by a few powers of ten. It's for a defect that is already there.", "at_100_C": {"easiest direction": {"r²SCAN": -11.6, "PBEsol": -13.4, "RPBE": -9.4, "spread": 4.0}, "perfect crystal": {"r²SCAN": -2.4, "PBEsol": -1.8, "RPBE": -1.2, "spread": 1.2}}, "at_400_C": {"easiest direction": {"r²SCAN": -0.4, "PBEsol": -1.5, "RPBE": 0.8, "spread": 2.3}, "perfect crystal": {"r²SCAN": 4.7, "PBEsol": 5.0, "RPBE": 5.4, "spread": 0.7}}}}, "structures": {"of": "Nb in place of Si, with one Si vacancy, at the boundary, relaxed in r²SCAN", "cell_A": [[5.111, 6.4961, 0.0], [-5.111, 6.4961, 0.0], [0.0, 0.0, 28.746]], "boundary_at_z_A": 14.37, "symbols": "Ni Ni Ni Ni Ni Ni Ni Ni Si Si Si Si Si Si Si Si Si Si Si Si Si Si Si Si Ni Ni Ni Ni Ni Ni Ni Ni Ni Ni Ni Ni Ni Ni Ni Ni Ni Ni Ni Ni Ni Ni Ni Ni Ni Ni Ni Ni Ni Ni Ni Ni Ni Ni Ni Ni Ni Ni Ni Ni Ni Ni Ni Ni Ni Ni Ni Ni Ni Ni Ni Ni Ni Ni Ni Ni Ni Ni Ni Ni Ni Ni Ni Ni Ni Ni Ni Ni Ni Ni Ni Ni Si Si Si Si Si Si Si Si Si Si Si Si Si Si Si Si Si Si Si Si Si Si Si Si Si Si Si Si Si Si Si Si Si Si Si Si Si Si Si Si Si Si Si Si Si Si Si Si Si Si Si Si Si Si Si Si Si Si Si Si Si Si Nb", "lowest_form_A": [[1.28, 5.98, 0.0], [3.83, 2.73, 0.0], [3.83, 5.33, 0.0], [1.28, 2.09, 0.0], [1.28, 12.48, 0.0], [3.83, 9.23, 0.0], [3.83, 11.83, 0.0], [1.28, 8.58, 0.0], [4.71, 0.76, 0.95], [0.4, 4.01, 0.95], [2.26, 5.54, 1.96], [2.85, 2.29, 1.96], [4.82, 2.29, 26.79], [0.29, 5.54, 26.79], [2.96, 0.76, 27.8], [2.15, 4.01, 27.8], [4.71, 7.26, 0.95], [0.4, 10.51, 0.95], [2.26, 12.04, 1.96], [2.85, 8.79, 1.96], [4.82, 8.79, 26.79], [0.29, 12.04, 26.79], [2.96, 7.26, 27.8], [2.15, 10.51, 27.8], [1.23, 0.96, 2.7], [3.9, 4.21, 2.69], [3.8, 0.41, 3.08], [1.32, 3.66, 3.08], [3.9, 5.92, 5.61], [1.27, 2.67, 5.61], [3.83, 2.08, 5.94], [1.34, 5.33, 5.93], [1.28, 4.34, 8.44], [3.93, 1.07, 8.48], [1.37, 0.51, 8.81], [3.83, 3.76, 8.82], [1.3, 6.03, 11.34], [3.92, 2.76, 11.3], [3.8, 5.5, 11.66], [1.45, 2.11, 11.56], [3.88, 0.52, 14.44], [2.1, 3.38, 15.4], [1.24, 1.21, 14.23], [3.9, 4.47, 14.09], [3.76, 5.56, 16.96], [1.09, 2.22, 17.29], [1.23, 6.17, 17.4], [3.68, 2.89, 17.45], [1.2, 0.61, 19.92], [3.83, 3.86, 19.96], [1.27, 4.46, 20.3], [3.77, 1.19, 20.28], [3.85, 2.15, 22.8], [1.21, 5.4, 22.81], [3.77, 5.98, 23.14], [1.28, 2.72, 23.14], [3.86, 0.42, 25.67], [1.23, 3.67, 25.67], [1.33, 0.97, 26.05], [3.77, 4.22, 26.05], [1.23, 7.46, 2.7], [3.9, 10.7, 2.7], [3.81, 6.9, 3.08], [1.32, 10.15, 3.08], [3.89, 12.42, 5.6], [1.26, 9.16, 5.61], [3.82, 8.58, 5.94], [1.34, 11.83, 5.95], [1.29, 10.85, 8.5], [3.9, 7.6, 8.45], [1.35, 7.0, 8.8], [3.84, 10.25, 8.78], [1.3, 12.5, 11.29], [3.97, 9.29, 11.32], [3.91, 11.92, 11.82], [1.4, 8.74, 11.73], [3.87, 7.12, 14.41], [1.26, 10.32, 14.39], [1.3, 7.8, 14.47], [3.73, 10.99, 14.54], [3.87, 12.16, 16.97], [1.16, 8.87, 17.0], [1.27, 12.61, 17.45], [3.76, 9.38, 17.43], [1.2, 7.1, 19.95], [3.83, 10.35, 19.92], [1.27, 10.95, 20.23], [3.74, 7.66, 20.26], [3.84, 8.64, 22.8], [1.21, 11.89, 22.79], [3.77, 12.47, 23.13], [1.29, 9.22, 23.14], [3.86, 6.92, 25.67], [1.23, 10.17, 25.67], [1.33, 7.46, 26.05], [3.77, 10.71, 26.05], [0.36, 5.59, 3.85], [4.78, 2.34, 3.85], [2.95, 3.97, 4.8], [2.21, 0.72, 4.8], [4.78, 4.03, 6.74], [0.4, 0.78, 6.73], [2.95, 5.64, 7.69], [2.25, 2.38, 7.69], [4.77, 5.72, 9.59], [0.41, 2.46, 9.57], [2.18, 4.08, 10.57], [3.03, 0.76, 10.56], [4.9, 0.9, 12.48], [2.21, 5.95, 13.46], [2.98, 2.44, 13.39], [0.53, 5.62, 15.29], [4.59, 2.65, 15.35], [2.7, 1.09, 16.29], [4.72, 1.0, 18.18], [0.35, 4.22, 18.14], [2.15, 2.58, 19.21], [2.83, 5.75, 19.06], [0.31, 2.49, 21.05], [4.71, 5.74, 21.04], [2.16, 0.85, 22.0], [2.88, 4.1, 22.03], [0.35, 0.78, 23.94], [4.73, 4.03, 23.94], [2.89, 2.35, 24.89], [2.19, 5.6, 24.89], [0.36, 12.08, 3.86], [4.78, 8.83, 3.86], [2.94, 10.47, 4.8], [2.21, 7.22, 4.8], [4.78, 10.52, 6.71], [0.39, 7.27, 6.72], [2.97, 12.14, 7.7], [2.22, 8.9, 7.69], [4.83, 12.14, 9.68], [0.42, 8.95, 9.62], [2.32, 10.6, 10.58], [2.94, 7.37, 10.55], [0.36, 10.66, 12.36], [4.86, 7.45, 12.4], [2.17, 12.25, 13.43], [3.06, 9.12, 13.44], [0.36, 12.28, 15.31], [4.88, 9.12, 15.39], [2.8, 7.51, 16.32], [2.22, 10.79, 16.37], [4.64, 7.36, 18.19], [0.24, 10.7, 18.15], [2.13, 9.05, 19.11], [2.92, 12.3, 19.1], [0.34, 8.99, 21.05], [4.7, 12.23, 21.05], [2.16, 7.34, 22.02], [2.88, 10.58, 22.0], [0.34, 7.27, 23.94], [4.72, 10.52, 23.94], [2.89, 8.85, 24.89], [2.19, 12.1, 24.88], [0.71, 3.93, 13.19]], "top_of_the_easiest_route_A": [[1.28, 5.98, 0.0], [3.83, 2.73, 0.0], [3.83, 5.33, 0.0], [1.28, 2.09, 0.0], [1.28, 12.48, 0.0], [3.83, 9.23, 0.0], [3.83, 11.83, 0.0], [1.28, 8.58, 0.0], [4.71, 0.76, 0.95], [0.4, 4.01, 0.95], [2.26, 5.54, 1.96], [2.85, 2.29, 1.96], [4.82, 2.29, 26.79], [0.29, 5.54, 26.79], [2.96, 0.76, 27.8], [2.15, 4.01, 27.8], [4.71, 7.26, 0.95], [0.4, 10.51, 0.95], [2.26, 12.04, 1.96], [2.85, 8.79, 1.96], [4.82, 8.79, 26.79], [0.29, 12.04, 26.79], [2.96, 7.26, 27.8], [2.15, 10.51, 27.8], [1.21, 0.97, 2.68], [3.89, 4.21, 2.68], [3.79, 0.42, 3.06], [1.31, 3.66, 3.08], [3.88, 5.93, 5.6], [1.27, 2.68, 5.68], [3.79, 2.1, 5.92], [1.34, 5.37, 5.91], [1.26, 4.26, 8.3], [3.86, 0.98, 8.73], [1.29, 0.45, 8.88], [3.83, 3.71, 8.8], [1.29, 5.94, 11.37], [3.99, 2.76, 11.25], [3.73, 5.7, 11.78], [1.84, 1.74, 11.19], [3.8, 0.49, 14.34], [1.33, 3.76, 14.51], [1.26, 1.15, 14.48], [3.82, 4.38, 14.4], [3.91, 5.52, 17.11], [1.21, 2.28, 17.05], [1.33, 6.09, 17.47], [3.82, 2.81, 17.45], [1.25, 0.55, 19.96], [3.87, 3.8, 19.97], [1.32, 4.38, 20.3], [3.79, 1.14, 20.29], [3.87, 2.11, 22.81], [1.24, 5.36, 22.82], [3.8, 5.94, 23.16], [1.32, 2.7, 23.15], [3.87, 0.42, 25.68], [1.24, 3.66, 25.68], [1.34, 0.96, 26.06], [3.77, 4.21, 26.06], [1.22, 7.46, 2.69], [3.89, 10.7, 2.69], [3.79, 6.92, 3.07], [1.31, 10.16, 3.07], [3.87, 12.45, 5.53], [1.22, 9.16, 5.6], [3.79, 8.59, 5.97], [1.3, 11.84, 5.89], [1.23, 10.83, 8.49], [3.85, 7.59, 8.5], [1.3, 6.93, 8.76], [3.8, 10.26, 8.59], [1.1, 12.33, 11.34], [3.44, 9.61, 10.92], [3.84, 12.0, 11.91], [1.28, 8.83, 11.86], [3.81, 7.02, 14.25], [1.28, 10.21, 14.37], [1.31, 7.67, 14.38], [3.81, 10.92, 14.49], [3.89, 12.02, 17.05], [1.23, 8.76, 17.03], [1.31, 12.57, 17.42], [3.79, 9.31, 17.42], [1.24, 7.05, 19.97], [3.87, 10.3, 19.96], [1.32, 10.87, 20.3], [3.8, 7.64, 20.3], [3.88, 8.6, 22.82], [1.24, 11.85, 22.82], [3.8, 12.44, 23.16], [1.32, 9.19, 23.16], [3.87, 6.91, 25.68], [1.24, 10.16, 25.68], [1.34, 7.46, 26.06], [3.77, 10.71, 26.06], [0.36, 5.6, 3.83], [4.76, 2.34, 3.84], [2.93, 3.99, 4.8], [2.17, 0.76, 4.79], [4.76, 4.03, 6.71], [0.36, 0.77, 6.77], [2.95, 5.62, 7.67], [2.25, 2.28, 7.77], [4.62, 5.71, 9.65], [0.28, 2.49, 9.66], [2.27, 4.04, 10.44], [4.85, 0.91, 12.42], [2.08, 5.68, 13.47], [2.87, 2.45, 13.33], [0.41, 5.75, 15.34], [4.69, 2.44, 15.29], [2.85, 0.95, 16.33], [2.28, 4.22, 16.43], [4.78, 0.89, 18.22], [0.34, 4.14, 18.22], [2.19, 2.5, 19.15], [2.93, 5.75, 19.19], [0.37, 2.44, 21.07], [4.75, 5.69, 21.08], [2.19, 0.81, 22.04], [2.92, 4.06, 22.05], [0.37, 0.75, 23.96], [4.74, 3.99, 23.96], [2.9, 2.34, 24.9], [2.21, 5.59, 24.9], [0.34, 12.1, 3.83], [4.78, 8.83, 3.89], [2.9, 10.46, 4.79], [2.19, 7.24, 4.8], [4.75, 10.58, 6.61], [0.28, 7.27, 6.77], [2.88, 12.22, 7.55], [2.14, 8.88, 7.7], [4.99, 11.97, 9.72], [0.5, 8.93, 9.68], [2.7, 11.86, 9.97], [2.75, 7.48, 10.57], [0.11, 10.66, 12.52], [5.11, 7.45, 12.43], [2.1, 12.2, 13.42], [3.07, 9.12, 13.23], [0.34, 12.21, 15.32], [4.69, 8.97, 15.29], [2.86, 7.42, 16.27], [2.25, 10.69, 16.32], [4.77, 7.4, 18.21], [0.36, 10.63, 18.21], [2.19, 8.99, 19.14], [2.92, 12.24, 19.15], [0.37, 8.93, 21.07], [4.74, 12.18, 21.07], [2.2, 7.3, 22.04], [2.92, 10.55, 22.04], [0.37, 7.24, 23.95], [4.74, 10.49, 23.95], [2.9, 8.84, 24.9], [2.21, 12.09, 24.9], [0.41, 3.52, 12.28]]}, "run_times": ["search for forms and paths on the learned potential PET-MAD, 2 runs (95 to 159 atoms): 31 to 4,615 s each on 16 vCPUs (AMD EPYC 9755, Intel Xeon).", "r²SCAN relaxations of forms, paths and saddles in the DFT code, 35 runs (95 to 159 atoms): 12 to 266 s each on one H100.", "force constants on the learned potential PET-MAD, from which DFT's optimiser starts, 26 runs (95 to 159 atoms): 32 to 255 s each on 8 vCPUs (AMD EPYC, AMD EPYC 9755, Intel Xeon).", "search for forms and paths on the learned potential PET-MAD, 21 runs (95 to 159 atoms): 1 to 1,604 s each on 8 vCPUs (AMD EPYC, AMD EPYC 9755, Intel Xeon).", "r²SCAN single point, with a search for lower electronic states, in the DFT code, 9 runs (159 atoms): 47 to 55 s each on one H100.", "PBEsol stresses of the perfect crystal, for its lattice, in the DFT code (8 atoms): 54 s on 16 vCPUs (AMD EPYC).", "PBEsol single point, with a search for lower electronic states, in the DFT code, 3 runs (159 atoms): 22 to 23 s each on one H100.", "RPBE stresses of the perfect crystal, for its lattice, in the DFT code (8 atoms): 49 s on 16 vCPUs (AMD EPYC).", "RPBE single point, with a search for lower electronic states, in the DFT code, 4 runs (159 to 160 atoms): 20 to 27 s each on one H100.", "r²SCAN single point, with a search for lower electronic states, in the DFT code (160 atoms): 42 s on one H200.", "PBEsol single point, with a search for lower electronic states, in the DFT code (160 atoms): 29 s on one H200.", "r²SCAN relaxations of forms, paths and saddles in the DFT code, 9 runs (95 atoms): 125 to 848 s each on 8 vCPUs (AMD EPYC 9755).", "r²SCAN single point, with a search for lower electronic states, in the DFT code, 9 runs (95 to 96 atoms): 413 to 1,145 s each on 8 vCPUs (AMD EPYC, AMD EPYC 9755).", "PBEsol single point, with a search for lower electronic states, in the DFT code, 7 runs (95 to 96 atoms): 172 to 369 s each on 8 vCPUs (AMD EPYC, AMD EPYC 9755).", "RPBE single point, with a search for lower electronic states, in the DFT code, 7 runs (95 to 96 atoms): 156 to 426 s each on 8 vCPUs (AMD EPYC, AMD EPYC 9755)."]}